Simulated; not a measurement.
{"formula": "LiInThCl6", "space_group": "P-31c", "property": "orbital make-up of the electronic states", "method": {"name": "r²SCAN+rVV10, with Löwdin's projections of the states", "program": "our DFT code", "known_error": "In our tests on 61 crystals, our DFT code and VASP agreed within 0.05 eV on a centre and 1 point on a share nine times in ten, but another choice of orbitals often changes a share by 10 to 60% of itself, and typically moves a centre by 0.1 eV, or by 0.3 for an early metal's d and 0.7 for a metal's p."}, "notes": ["Our DFT code projects the states on free atoms' orbitals, made orthogonal by Löwdin's method, and our own script averages over energy, so counts and shares are approximate.", "A shell's centre is the mean energy of the middle 80% of its filled states, over all its element's atoms, and its marks are the means around their 10% and 90% points. Its count includes its share of the bonds, so a formally empty shell has one too.", "Energies are from the valence-band top, and states are counted down to −12 eV, or −17 for In 5s, In 5p, Th 6d and Cl 3p. A shell may have gaps between its marks, so its centre is a mean and needn't be a level. Weight in a distant band can pull a mark far out, and the centre too.", "The shares of the highest filled and the lowest empty state are means over any states that are degenerate with them. Those within 0.3 eV can differ, since a flatter band nearby can outweigh that state.", "In reality the 5f states of Th are much changed by spin–orbit coupling and by correlation, which are left out, so their figures are only a rough guide.", "The rest of the states lies in shells that aren't named, such as most elements' outer s, or in no orbital, as between the atoms. Most metals' empty p shells aren't projected on, so their neighbours' counts and shares take in part of that weight.", "The d shell of Th is wide enough to take in part of the neighbours' states, so its weight in the filled states can be too high.", "The f shell of Th is empty in the free atom, so its count is mixed in from other states, and its weight in the filled states depends much on the projection.", "r²SCAN puts the empty f levels of Th too low, so their share of the lowest empty states can be too high.", "These states are calculated without spin–orbit coupling, which would split In 5p, Th 5f and Th 6d.", "The remaining notes are on the crystal's structure and ground state.", "The gap of a halide in r²SCAN+rVV10 is typically 25 to 35% too narrow, by our tests."], "structure": {"cell": {"a": 6.823, "c": 13.397}, "sites": [["Li", "2c", "1/3", "2/3", 0.25], ["In", "2b", 0, 0, 0], ["Th", "2d", "2/3", "1/3", 0.25], ["Cl", "12i", 0.0123, 0.3767, 0.1369]], "relaxed_in": "r²SCAN+rVV10", "starting_structure": "a calculated one from the Alexandria database"}, "values": {"filled_shells": {"In 5s": {"electrons_per_atom": 2.0, "centre_eV": -1.78, "lower_mark_eV": -4.5, "upper_mark_eV": -0.2}, "In 5p": {"electrons_per_atom": 0.7, "centre_eV": null, "lower_mark_eV": null, "upper_mark_eV": -2.4}, "Th 6d": {"electrons_per_atom": 2.0, "centre_eV": null, "lower_mark_eV": null, "upper_mark_eV": -2.5}, "Th 5f": {"electrons_per_atom": 0.6, "centre_eV": -2.48, "lower_mark_eV": -3.3, "upper_mark_eV": -1.7}, "Cl 3p": {"electrons_per_atom": 5.4, "centre_eV": -2.8, "lower_mark_eV": -4.0, "upper_mark_eV": -2.1}}, "shares_within_0.3_eV_of_the_valence_band_top_percent": {"In 5s": 56, "Cl 3p": 37, "Th 6d": 2, "Th 5f": 2, "the rest": 3}, "shares_within_0.3_eV_of_the_conduction_band_bottom_percent": {"Th 5f": 92, "In 5p": 2, "Cl 3p": 2, "Th 6d": 1, "the rest": 2}, "shares_of_the_highest_filled_state_percent": {"In 5s": 53, "Cl 3p": 43, "Th 5f": 3, "the rest": 2}, "shares_of_the_lowest_empty_state_percent": {"Th 5f": 94, "In 5p": 4, "the rest": 1}}, "ground_state": {"method": "r²SCAN+rVV10", "program": "our DFT code", "energy_above_hull_meV_per_atom": 63, "magnetic_order": "none"}, "notes_on_the_results": {"notes": ["Part of In 5p lies far down, among the s bands, which pull its lower mark down to −14.8 eV, and can pull its centre too, which comes out at −5.18 eV, so neither is given as a value.", "Part of Th 6d lies far down, among the s bands, which pull its lower mark down to −15.1 eV, and can pull its centre too, which comes out at −5.26 eV, so neither is given as a value."]}, "run_times": {"this_property": ["Our DFT code, r²SCAN+rVV10 single point with density of states (18 atoms, 75 k-points, 500-point k-mesh for the density of states): 44 s on 16 vCPUs (Intel Xeon)."]}}